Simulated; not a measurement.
{"formula": "Ba4TiN4", "space_group": "P-1", "property": "point defect", "of": {"defect": "interstitial N"}, "method": {"name": "HSE06 supercell at one k-point, with the atoms held where r²SCAN left them after a search in PBEsol, and corrected for its size", "program": "VASP 6.6.1, with our DFT code for the band gap and the permittivities, and pydefect 0.10.1 for the correction"}, "notes": ["Charges from +1 to −3 were calculated, in a supercell of 54 atoms whose images lie 10.7 Å apart. There, at one mean-value k-point, away from Γ, VASP relaxed 18 defect structures with PBEsol, and then, with r²SCAN, the best at each charge that the defect held. A relaxation stops, often at its first step in the second functional, once it is predicted to gain under 4 meV more in the first or 8 meV in the second, and that gain is counted. One that runs out of steps may have up to 50 meV left. The size correction (after Kumagai and Oba) uses a static permittivity of 21 to 31 by axis.", "Each charge's spin was chosen at a k-point that splits degenerate levels, and in PBEsol unless another came close there, so a higher one may be the true one. Only its likeliest places were calculated, so a lower one may have been missed. Only the nearest neighbours are listed, so longer bonds may be left out.", "The remaining notes are on the crystal's structure and ground state.", "The gap in r²SCAN is typically 20 to 30% too narrow, by our tests."], "caution": "Some of these results are doubtful; see the notes after them.", "values": {"host_band_gap_eV": 1.67, "stable_charges": [1, 0, -1], "transition_levels": [{"charges": "+1/0", "above_valence_band_eV": 0.55, "below_conduction_band_eV": 1.12}, {"charges": "0/-1", "above_valence_band_eV": 1.01, "below_conduction_band_eV": 0.67}]}, "structure": {"cell": {"a": 6.716, "b": 6.79, "c": 9.646, "alpha": 72.2, "beta": 79.42, "gamma": 66}, "sites": [["Ba", "2i", 0.2114, 0.005, 0.0617], ["Ba", "2i", 0.2471, 0.7304, 0.4604], ["Ba", "2i", 0.2697, 0.0766, 0.6542], ["Ba", "2i", 0.2914, 0.5245, 0.8797], ["Ti", "2i", 0.2312, 0.3381, 0.2562], ["N", "2i", 0.035, 0.1746, 0.3177], ["N", "2i", 0.0755, 0.6388, 0.1373], ["N", "2i", 0.4004, 0.3141, 0.4113], ["N", "2i", 0.4591, 0.1807, 0.1267]], "relaxed_in": "r²SCAN", "starting_structure": "a calculated one from the Materials Project"}, "ground_state": {"method": "r²SCAN", "program": "our DFT code", "energy_above_hull_meV_per_atom": 44, "magnetic_order": "none"}, "notes_on_the_results": {"notes": ["VASP then ran HSE06 on four of the defect's structures and on the perfect cell, with the atoms held. Those are the states that were stable in r²SCAN or might become so, and the hybrid hasn't tested any other charge. The valence-band top is the perfect cell's highest level, moved by r²SCAN's step from its k-point to the true top, and the gap of 1.7 eV is HSE06's by our DFT code.", "As the Fermi level rises through the gap, the defect's charge goes from +1 to 0, then −1. (+1/0) lies 0.55 eV above the valence-band top and 1.12 eV below the conduction-band bottom. (0/−1) lies 1.01 eV above the valence-band top and 0.67 eV below the conduction-band bottom.", "Counting from the valence-band top, the study from r²SCAN's energies, in the same gap, has (+1/0) at 0.56 eV; (0/−1) at 0.96 eV.", "At a charge of −1, it has 1 N at 1.36 Å. At a charge of 0, with one unpaired electron and 75% of the atoms' spin on two N, it has 1 N at 1.31 Å. At a charge of +1, with two unpaired electrons and 74% of the atoms' spin on two N, it has 1 N at 1.28 Å.", "At a charge of +1, HSE06 leaves a force of 1.2 eV/Å, net of any in the perfect cell, on an atom, so that state might gain up to some tenths of an eV by relaxing."], "on_the_method": {"known_error": "This sort of defect wasn't checked systematically, but donors' levels deeper than 0.1 eV were 0.3 eV from measured ones on average, and anion vacancies' 0.5 eV."}}, "run_times": {"this_property": ["Our DFT code, r²SCAN single point (18 atoms, 24 k-points): 18 s on 4 vCPUs (Intel Xeon).", "Our DFT code, HSE06 single point with band energies (18 atoms, 48 k-points, bands at 1 k-point): 2.6 min on 32 vCPUs (Intel Xeon).", "Our DFT code, r²SCAN single point with band energies (18 atoms, 60 k-points, bands at 4 k-points): 10 s on 16 vCPUs (Intel Xeon).", "Our DFT code, r²SCAN DFPT Γ-point phonons, permittivity and Born charges with their ground state (18 atoms, 75 k-points, further k-points of its own for the field's response): 91 s on 16 vCPUs (AMD EPYC).", "pydefect, finite-size charge corrections, 23 runs: 2 to 5 s each on 4 vCPUs, summing to 78 s.", "Its runs, timed or not, include those on the perfect crystal, and the semilocal search for the defect's structures."]}}